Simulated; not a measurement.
{"material": "amorphous Si₉₄La₆ oxide", "family": "silicate glasses and oxynitrides", "design": {"base": "Si", "second": "La", "second_percent": 6, "third": null, "third_percent": 0, "fourth": null, "fourth_percent": 0, "nitrogen": 0}, "nominal_atomic_percent": {"La": 2.02, "O": 66.33, "Si": 31.65}, "method": "One cell of this glass, which learned potentials quenched from the melt and DFT then relaxed. One cell's values scatter about the glass's. Springs kept the hot anions from pairing. So fast a quench leaves more disorder than a real glass has, and the composition may really crystallise or unmix. VASP then calculated the cells in r²SCAN+rVV10 at one k-point, without spin. A cell counts as relaxed if no force is over 0.15 eV/Å. A learned potential proposes how the ions follow a strain or a field, and directions in which it slides are pinned. That can leave one cell's modulus a fifth too high. The moduli are Voigt's averages, an upper bound. Neighbours are counted within 1.32 times the cation's usual distance to its three nearest anions, and their means are over the cations. The mean bond length averages each kind of bond's median. The formation energy is from the elements' crystals and molecules, whose runs had their own cutoff and k-meshes, with no correction. The electrons' responses are plain r²SCAN's. The spectrum is of independent electrons on a finer mesh, with the empty bands raised by HSE06's shift. Tauc's line is fitted where α is 30,000 to 200,000 per cm, and no gap is given where it ends well below the cells' lowest transitions. The index is at 633 nm, from ε∞ in a finite field, with that spectrum's dispersion.", "check_against_measurements": {"summary": "Against measurements on dense films and bulk glasses of oxides and oxynitrides, this method's mean error, and its root-mean-square error in a change, were: density 1% low and 5% (45 cases); Young's modulus 18% low and 21% (29 cases); index 1% high and 3% (34 cases); dielectric constant κ 3% low and 37% (76 cases); Tauc gap 13% low and 23% (31 cases, and 1 with no value). Over amorphous materials of all sorts, they were 1% high and 2% for 50 bond lengths, and 1% high and 13% for 53 coordination numbers. No formation energy or thermal conductivity was compared.", "properties": {"density": {"bar": "met", "least_change_taken_as_resolved": "12%"}, "Young's modulus": {"bar": "missed, with an error in a change of 21% (23% among films), against a bar of 11% and 64% for predicting no change", "least_change_taken_as_resolved": "26%"}, "refractive index": {"bar": "missed, with an error in a change of 4.1% among films, against a bar of 3.5% and 19% for predicting no change", "least_change_taken_as_resolved": "7%"}, "dielectric constant κ": {"bar": "missed, with an error in a change of 37% (45% among films), against a bar of 15% and 90% for predicting no change", "least_change_taken_as_resolved": "57%"}, "Tauc gap": {"bar": "missed, with an error in a change of 23%, against a bar of 9% and 39% for predicting no change", "least_change_taken_as_resolved": "26%"}, "mean bond length": {"bar": "missed, with an error in a change of 2.7% among films, against a bar of 2% and 22% for predicting no change", "least_change_taken_as_resolved": "4%"}, "mean coordination number": {"bar": "missed, with an error in a change of 13% (15% among films), against a bar of 10% and 69% for predicting no change", "least_change_taken_as_resolved": "17%"}}}, "atoms_in_the_cell": {"La": 2, "O": 67, "Si": 32}, "density_g_per_cm3": 2.371, "youngs_modulus_gpa": 60.756, "mean_coordination": 4.029, "mean_bond_length_angstrom": 1.664, "formation_energy_ev_per_atom": -2.988, "static_dielectric_constant": 4.229, "refractive_index": 1.478, "tauc_gap_ev": 7.623, "bulk_modulus_gpa": 39.45, "shear_modulus_gpa": 24.433, "electronic_dielectric_constant": 2.164, "hse06_gap_between_levels_at_gamma_ev": 6.379, "failures": [], "structure_from_the_learned_potential": {"cubic_cell_side_angstrom": 11.639, "positions_angstrom": {"La": [[9.582, 11.25, 3.832], [10.954, 6.921, 4.63]], "O": [[10.712, 8.65, 7.628], [3.393, 7.818, 5.089], [1.785, 4.78, 7.784], [8.088, 8.982, 7.614], [9.457, 10.874, 6.515], [5.999, 4.654, 0.789], [2.776, 3.304, 3.119], [7.811, 1.2, 7.456], [1.127, 8.72, 9.364], [8.283, 5.626, 11.224], [8.916, 4.047, 3.964], [4.5, 2.404, 1.425], [7.026, 2.189, 0.71], [1.183, 7.631, 3.737], [4.626, 2.763, 9.754], [5.558, 9.488, 11.417], [6.562, 7.236, 0.574], [4.705, 1.704, 3.92], [2.876, 9.399, 11.378], [9.373, 3.353, 10.491], [8.679, 5.18, 8.636], [1.331, 7.56, 6.903], [8.898, 10.995, 9.015], [3.251, 8.336, 2.326], [10.603, 5.667, 2.833], [9.535, 8.788, 5.182], [4.644, 0.298, 10.783], [3.41, 2.907, 6.944], [3.031, 0.546, 5.927], [2.488, 1.88, 10.915], [1.307, 7.794, 0.401], [9.31, 1.549, 4.878], [11.58, 2.31, 11.567], [6.471, 3.346, 2.931], [1.555, 10.67, 4.481], [7.804, 8.714, 10.254], [0.734, 11.592, 6.931], [6.149, 3.419, 7.649], [3.904, 7.53, 7.644], [9.356, 1.169, 0.376], [0.118, 6.44, 8.994], [6.824, 3.983, 9.989], [8.937, 3.604, 6.56], [0.818, 1.708, 9.058], [3.241, 5.922, 3.323], [1.405, 10.142, 1.88], [2.648, 9.741, 6.73], [3.002, 7.0, 10.038], [0.843, 2.551, 6.567], [10.948, 4.078, 8.241], [7.958, 0.149, 2.351], [11.518, 0.302, 2.996], [10.338, 1.336, 7.772], [8.064, 5.617, 2.136], [3.399, 0.822, 8.565], [4.71, 4.192, 4.71], [2.595, 0.712, 2.602], [6.337, 10.541, 9.154], [9.711, 3.555, 1.459], [6.921, 2.63, 5.333], [7.182, 11.471, 11.43], [10.189, 5.922, 6.508], [5.596, 7.456, 9.72], [5.35, 1.106, 6.784], [4.657, 5.242, 8.848], [2.118, 4.549, 5.283], [1.088, 4.127, 10.169]], "Si": [[3.212, 4.525, 4.087], [2.848, 8.138, 6.575], [9.135, 0.301, 7.713], [5.873, 10.904, 10.699], [0.289, 1.39, 7.575], [5.657, 2.973, 4.241], [10.008, 2.624, 0.169], [1.949, 11.002, 6.006], [9.382, 4.726, 2.536], [8.724, 2.975, 5.103], [0.363, 7.852, 8.209], [7.862, 0.789, 0.894], [7.788, 9.775, 9.014], [4.281, 6.809, 9.052], [0.568, 4.893, 8.842], [2.746, 7.456, 3.617], [2.045, 8.193, 10.609], [6.602, 2.075, 6.937], [3.773, 1.426, 10.039], [6.389, 8.192, 10.926], [3.586, 1.958, 2.719], [2.016, 3.68, 6.641], [1.346, 11.334, 2.976], [2.228, 8.943, 1.208], [5.959, 3.149, 1.394], [8.337, 4.519, 10.062], [1.066, 2.514, 10.442], [9.696, 4.756, 7.442], [7.206, 5.773, 0.79], [9.451, 9.211, 6.72], [3.785, 1.335, 7.084], [5.522, 3.905, 9.072]]}}, "structure_relaxed_by_dft": {"cubic_cell_side_angstrom": 11.635, "positions_angstrom": {"La": [[9.568, 11.231, 3.831], [10.949, 6.903, 4.618]], "O": [[10.715, 8.664, 7.636], [3.394, 7.817, 5.085], [1.781, 4.781, 7.778], [8.093, 8.975, 7.604], [9.458, 10.877, 6.523], [5.981, 4.641, 0.781], [2.796, 3.305, 3.113], [7.803, 1.205, 7.471], [1.135, 8.729, 9.359], [8.267, 5.622, 11.224], [8.915, 4.025, 3.965], [4.508, 2.371, 1.426], [7.037, 2.19, 0.69], [1.188, 7.636, 3.724], [4.618, 2.761, 9.739], [5.554, 9.486, 11.417], [6.556, 7.233, 0.586], [4.713, 1.701, 3.932], [2.887, 9.395, 11.372], [9.378, 3.356, 10.488], [8.677, 5.188, 8.64], [1.333, 7.553, 6.903], [8.892, 10.988, 9.02], [3.264, 8.336, 2.32], [10.585, 5.66, 2.823], [9.565, 8.795, 5.177], [4.647, 0.301, 10.776], [3.406, 2.905, 6.94], [3.027, 0.545, 5.916], [2.49, 1.881, 10.915], [1.307, 7.796, 0.401], [9.295, 1.528, 4.916], [11.582, 2.317, 11.569], [6.478, 3.329, 2.923], [1.522, 10.67, 4.486], [7.797, 8.708, 10.252], [0.735, 11.594, 6.947], [6.14, 3.427, 7.638], [3.905, 7.534, 7.644], [9.358, 1.155, 0.346], [0.118, 6.446, 8.997], [6.822, 3.969, 9.981], [8.936, 3.61, 6.564], [0.83, 1.736, 9.049], [3.253, 5.924, 3.316], [1.416, 10.145, 1.879], [2.638, 9.739, 6.728], [2.992, 6.994, 10.032], [0.833, 2.556, 6.55], [10.945, 4.083, 8.233], [7.957, 0.163, 2.343], [11.496, 0.305, 2.97], [10.331, 1.344, 7.792], [8.04, 5.586, 2.143], [3.399, 0.811, 8.557], [4.722, 4.196, 4.709], [2.586, 0.71, 2.628], [6.327, 10.527, 9.142], [9.692, 3.533, 1.464], [6.925, 2.638, 5.336], [7.184, 11.461, 11.415], [10.179, 5.948, 6.522], [5.586, 7.45, 9.726], [5.35, 1.111, 6.772], [4.649, 5.239, 8.846], [2.126, 4.548, 5.275], [1.091, 4.139, 10.173]], "Si": [[3.225, 4.527, 4.081], [2.847, 8.137, 6.571], [9.13, 0.309, 7.723], [5.87, 10.898, 10.691], [0.284, 1.403, 7.576], [5.668, 2.973, 4.24], [10.007, 2.616, 0.168], [1.939, 11.003, 6.007], [9.366, 4.706, 2.537], [8.725, 2.965, 5.114], [0.366, 7.855, 8.208], [7.868, 0.787, 0.877], [7.783, 9.766, 9.008], [4.274, 6.803, 9.05], [0.567, 4.897, 8.842], [2.754, 7.456, 3.61], [2.047, 8.194, 10.604], [6.601, 2.08, 6.934], [3.77, 1.423, 10.031], [6.383, 8.185, 10.929], [3.592, 1.945, 2.727], [2.013, 3.68, 6.634], [1.329, 11.333, 2.978], [2.234, 8.942, 1.208], [5.96, 3.132, 1.385], [8.333, 4.515, 10.06], [1.072, 2.524, 10.445], [9.689, 4.767, 7.442], [7.187, 5.761, 0.795], [9.461, 9.216, 6.721], [3.782, 1.332, 7.076], [5.517, 3.904, 9.066]]}}, "run_times": ["melt and quench on the learned potential PET-MAD-S 1.6, 6 runs (101 atoms): 3,214 to 5,083 s each on 4 vCPUs (AMD EPYC, Intel Xeon).", "r²SCAN+rVV10 relaxation in VASP, 6 runs (101 atoms): 247 to 769 s each on 16 vCPUs (AMD EPYC, Intel Xeon).", "r²SCAN response to a field in VASP, 4 runs (101 atoms): 1,118 to 2,507 s each on 16 vCPUs (AMD EPYC, Intel Xeon).", "r²SCAN+rVV10 force constants in VASP, 4 runs (101 atoms): 658 to 1,329 s each on 16 vCPUs (AMD EPYC, Intel Xeon).", "r²SCAN+rVV10 elastic constants in VASP, 6 runs (101 atoms): 720 to 1,443 s each on 16 vCPUs (AMD EPYC, Intel Xeon).", "HSE06 levels in VASP, 4 runs (101 atoms): 160 to 276 s each on 16 vCPUs (AMD EPYC, Intel Xeon).", "r²SCAN optical spectrum in VASP, 4 runs (101 atoms): 539 to 1,358 s each on 16 vCPUs (AMD EPYC, Intel Xeon).", "r²SCAN response to a field in VASP (again, by damped steps, as the Born charges had missed their sum rule), 2 runs (101 atoms): 1,248 to 1,991 s each on 16 vCPUs (AMD EPYC)."]}